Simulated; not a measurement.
{"formula": "CaMg2Al6O12", "space_group": "P-6", "property": "orbital make-up of the electronic states", "method": {"name": "r²SCAN, with Löwdin's projections of the states", "program": "our DFT code", "known_error": "In our tests on 61 crystals, our DFT code and VASP agreed within 0.05 eV on a centre and 1 point on a share nine times in ten, but another choice of orbitals often changes a share by 10 to 60% of itself, and typically moves a centre by 0.1 eV, or by 0.3 for an early metal's d and 0.7 for a metal's p."}, "notes": ["Our DFT code projects the states on free atoms' orbitals, made orthogonal by Löwdin's method, and our own script averages over energy, so counts and shares are approximate.", "A shell's centre is the mean energy of the middle 80% of its filled states, over all its element's atoms, and its marks are the means around their 10% and 90% points. Its count includes its share of the bonds, so a formally empty shell has one too.", "What a shell has below the lowest energy that is counted, as in the 2s bands of N, O and F, is left out, so its count can be short.", "Energies are from the valence-band top, and states are counted down to −12 eV. A shell may have gaps between its marks, so its centre is a mean and needn't be a level. Weight in a distant band can pull a mark far out, and the centre too.", "The shares of the highest filled and the lowest empty state are means over any states that are degenerate with them. Those within 0.3 eV can differ, since a flatter band nearby can outweigh that state.", "The rest of the states lies in shells that aren't named, such as most elements' outer s, or in no orbital, as between the atoms. Most metals' empty p shells aren't projected on, so their neighbours' counts and shares take in part of that weight.", "The empty d shell of Ca is projected on for the shares, and not for the counts.", "The d shell of Ca is wide enough to take in part of the neighbours' states, so its weight in the filled states can be too high.", "The remaining notes are on the crystal's structure and ground state.", "The gap in r²SCAN is typically 20 to 30% too narrow, by our tests."], "values": {"filled_shells": {"Al 3p": {"electrons_per_atom": 0.7, "centre_eV": -3.69, "lower_mark_eV": -5.4, "upper_mark_eV": -1.7}, "O 2p": {"electrons_per_atom": 5.2, "centre_eV": -2.43, "lower_mark_eV": -5.2, "upper_mark_eV": -0.6}}, "shares_within_0.3_eV_of_the_valence_band_top_percent": {"O 2p": 97, "Al 3p": 1, "the rest": 2}, "shares_within_0.3_eV_of_the_conduction_band_bottom_percent": {"Ca 3d": 83, "O 2p": 6, "Al 3p": 1, "the rest": 10}, "shares_of_the_highest_filled_state_percent": {"O 2p": 98, "the rest": 2}, "shares_of_the_lowest_empty_state_percent": {"Ca 3d": 82, "O 2p": 5, "Al 3p": 1, "the rest": 13}}, "structure": {"cell": {"a": 8.752, "c": 2.8}, "sites": [["Ca", "1a", 0, 0, 0], ["Mg", "1c", "1/3", "2/3", 0], ["Mg", "1f", "2/3", "1/3", 0.5], ["Al", "3j", 0.0131, 0.3564, 0], ["Al", "3k", 0.3558, 0.3463, 0.5], ["O", "3j", 0.1088, 0.7982, 0], ["O", "3j", 0.5336, 0.4019, 0], ["O", "3k", 0.1297, 0.5303, 0.5], ["O", "3k", 0.2913, 0.1017, 0.5]], "relaxed_in": "r²SCAN", "starting_structure": "a calculated one from the Alexandria database"}, "ground_state": {"method": "r²SCAN", "program": "our DFT code", "energy_above_hull_meV_per_atom": 65, "magnetic_order": "none"}, "run_times": {"this_property": ["Our DFT code, r²SCAN single point with density of states, 2 runs (21 atoms, 144 k-points, 1,280-point k-mesh for the density of states): 24 to 27 s each on 16 vCPUs (AMD EPYC).", "Of these, the runs added for the analysis of the shells (methods run: r²SCAN) used 6.4 vCPU-minutes.", "Of these, the runs added for the analysis of the band edges (methods run: r²SCAN) used 7.2 vCPU-minutes.", "A calculation may also rest on runs that weren't added for it."]}}